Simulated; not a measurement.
{"formula": "Li4TiMoO6", "space_group": "C2", "property": "effective masses", "method": {"name": "r²SCAN+U without spin–orbit coupling or phonons, as the bare bands' conductivity masses, averaged over each edge's carriers at 300 K", "program": "The DFT code and BoltzTraP2 26.3.1"}, "notes": ["A carrier's mass is the harmonic mean over directions.", "The distance to the next band is the least at one k-point, among the states within 0.1 eV of the edge.", "The masses are averaged over magnetic domains.", "The moments are held in their order, which a real crystal may have lost at 300 K. Another order, even of nearly the same energy, can halve or double a heavy mass.", "These masses can depend strongly on the U, and with the same U two codes differed by a quarter in one of our tests. Real carriers in such a crystal may hop as small polarons, which are left out.", "The remaining notes are on the crystal's structure and ground state.", "The gap in r²SCAN+U may be too narrow, but a U on Mo or W can also open a gap in a crystal that is really a metal.", "r²SCAN+U can choose the wrong magnetic order, or give one to a crystal that really has none."], "caution": "Some of these results are doubtful; see the notes after them.", "structure": {"cell": {"a": 5.188, "b": 8.818, "c": 5.14, "beta": 110.67}, "sites": [["Li", "2a", 0, 0, 0], ["Li", "2a", 0, 0.3161, 0], ["Li", "2a", 0, 0.6561, 0], ["Li", "2b", 0, 0.1611, 0.5], ["Ti", "2b", 0, 0.486, 0.5], ["Mo", "2b", 0, 0.8281, 0.5], ["O", "4c", 0.2265, 0.6551, 0.7301], ["O", "4c", 0.2399, 0.4836, 0.2704], ["O", "4c", 0.2413, 0.3366, 0.735]], "relaxed_in": "r²SCAN+U (U = 1.4 eV on Ti and 2.7 eV on Mo)", "starting_structure": "a calculated one from the Open Quantum Materials Database"}, "values": {"electron_mass_mₑ": 2.7, "electron_masses_by_direction_mₑ": {"at 5° from [101]": 1.8, "along b": 2.5, "at 6° from [10−1]": 6.9}, "electron_density_of_states_mass_mₑ": 2.6, "effective_density_of_conduction_states_at_300_K_per_cm3": 1.1e+20, "distance_to_the_next_conduction_band_of_its_spin_eV": 0.67, "hole_mass_mₑ": 9.8, "hole_masses_by_direction_mₑ": {"along b": 7.5, "at 14° from [101]": 8.4, "at 14° from [10−1]": 18}, "hole_density_of_states_mass_mₑ": 12, "effective_density_of_valence_states_at_300_K_per_cm3": 1e+21, "distance_to_the_next_valence_band_of_its_spin_eV": 0.04}, "ground_state": {"method": "r²SCAN+U", "program": "dft", "energy_above_hull_meV_per_atom": 15, "magnetic_order": "antiferromagnetic"}, "notes_on_the_results": {"notes": ["The magnetic cell is twice as large as the crystal's primitive cell. That folds the bands, so the next band can be the same one, brought from another wavevector."], "on_the_method": {"known_error": "We have no test on magnets or on bands as narrow as its holes', whose masses depend strongly on the functional and the U, and whose real carriers often hop as small polarons."}}, "run_times": {"this_property": ["r²SCAN+U single point with band energies, 5 runs (24 atoms, 224 k-points, spin-polarised): from 38 s (bands at 1 k-point) to 2.6 min (bands at 295 k-points) on 16 vCPUs, summing to 7.8 min.", "BoltzTraP2, band interpolation and Boltzmann transport (24 atoms, 6 bands, 391 irreducible k-points): 5 s on 4 vCPUs (Intel Xeon).", "Together these used 2.1 vCPU-hours."]}}